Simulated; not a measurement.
{"step": "NiCl2* + SiCl3* → NiCl* + SiCl4*", "face": "NiSi(111)", "about": "Part of a network of reactions for the thermal atomic layer deposition of NiSi on itself. The slab was cut from the crystal at rev-vdW-DF2's lattice (a = 5.156, b = 3.364, c = 5.600 Å), and is 8.2 Å thick, with its lowest 57% of atoms held and Ni and Si outermost. In rev-vdW-DF2 it had the lowest surface energy, by only 1 to 3%, of 39 endings of 9 low-index faces that aren't polar, each in its smallest cell, at chemical potentials midway between those of the film's equilibria with its two neighbouring solids. In rev-vdW-DF2's tests of this slab with Cl, CO and an adatom, a finer k-mesh than the energies' moved an energy of adsorption by up to 0.01 eV (0.8%), a wider cell (where the site was the same) by 0.009 eV (0.7%), and more held layers by 0.03 eV (2.3%), where the percentages are of those energies' mean size.", "method": "Plane-wave PAW DFT in our DFT code. rev-vdW-DF2 made the structures and vibrations, from starts that learned potentials proposed, and r²SCAN+rVV10, optB88-vdW and RPBE are single points on those structures. optB88-vdW is close kin to rev-vdW-DF2, so their agreement shows little, and RPBE has no dispersion, so it binds large fragments too weakly. A star marks what is adsorbed. Each fragment is alone in its cell on a clean face, where a film that grows is crowded and rough. Energies are electronic, with no zero-point energy unless they say so. The slab is Ni42Si48, with its lowest 51 atoms held, in a cell of 1.16 nm² by 25 Å, with a dipole correction. Its k-mesh is 2×2 shifted for structures and 3×3 shifted for energies, which are extrapolated from a Gaussian smearing of 0.2 eV. Each energy had a search for lower electronic states. rev-vdW-DF2's also tested for a magnet, and the other methods have spin only where it found one. Wavenumbers are with the slab held still, so by the reduced mass the stretch of a bond to one of its atoms is too low, by up to about half where that atom is much the lighter. Reactants and products are each at their lowest found, and apart, from runs that aren't among those timed here. For a metal complex that any cycle doses, a whole silane, H2, O2, O3 and N2O, that is only among the forms in which it lands from the gas. Atoms count as bonded within 1.22 times the sum of their covalent radii plus 0.1 Å, and hollows of different stacking aren't told apart.", "search": "The learned potential PET-MAD began 18 scans and 40 guesses with the bonds half made, and refined the lowest, which it also tried at 24 other places. Another learned potential climbed from 32 copies of the lowest tops. DFT tried 1 of the lowest paths, and a lower one may exist. Moves between sites and conformers are taken to be faster than the step. One calculator jumped between all these structures, which is the likely cause of any warning on its trajectory's energy.", "known_errors": ["Against 15 barriers of small molecules on Ru, Rh, Ir and NiAl, derived from measurements (three are those of functionals that match molecular beams, one of them RPBE), the mean absolute error was 0.41 eV (46% of the mean size) in rev-vdW-DF2, 0.50 (55%) in r²SCAN+rVV10, 0.35 (39%) in optB88-vdW and 0.16 (18%) in RPBE. On average rev-vdW-DF2 put the 7 from the gas 0.56 eV (77%) too low, the 5 splittings on the surface 0.29 eV (31%) too low and the 3 recombinations 0.28 eV (22%) too high. In rev-vdW-DF2, 29 differences between them of over 0.2 eV (0.87 on average) were 58% off, and 86% had the right sign. So rev-vdW-DF2 missed our pass mark (0.2 eV and 25%, with differences under 50% off and 85% right in sign). RPBE met it. Trends between faces are barely tested. No measured case had a halogen, a precursor or a large ligand, or was on Mo or a silicide.", "In all 26 whole reactions that were checked against tabulated enthalpies (of metal halides, carbonyls and RuO₄), all four methods put the way from the gaseous precursor to the film too far uphill, by a mean 1.6 to 1.9 eV a molecule (47% to 57% of the mean size). Their spread doesn't show this error, and how it's shared among the steps is unknown.", "A random 162 steps were searched again on PET-MAD alone, about three times as hard and from another seed. In rev-vdW-DF2 its top was over 0.1 eV lower (about 14% of a typical barrier) in 24, and that much higher in 11. Only 10 of the lower ones were converged saddles that lead to the products, and those were at most 0.5 eV lower.", "As a test of the program alone, VASP made r²SCAN+rVV10 single points on the same structures for 1099 steps of smaller fragments without spin. Its barriers differed from our DFT code's by a mean 0.004 eV (0.6% of their mean size), and by at most 0.03."], "outcome": "The top is a saddle that was converged on DFT's forces, with a negative curvature along its mode. DFT relaxations from its two sides gave the structures before and after it. Those could stop at 0.05 eV/Å, so either may be a shelf and no true minimum.", "top_above_the_reactants_eV": {"rev-vdW-DF2": 0.4, "r²SCAN+rVV10": 0.5, "optB88-vdW": 0.4, "RPBE": 0.62, "range": "0.22 eV, 46% of their mean size (0.10 eV without RPBE)"}, "reaction_energy_eV": {"rev-vdW-DF2": 0.79, "r²SCAN+rVV10": 0.89, "optB88-vdW": 0.76, "RPBE": 0.41, "range": "0.48 eV, 67% of their mean size (0.13 eV without RPBE)", "signs": "agree"}, "rates": {"about": "By transition-state theory, at kT/h over the highest in free energy of the top and the two sides, with no tunnelling, diffusion or count of equivalent paths. Where two fragments meet, a constant is per site, and is to be multiplied by both coverages. The adsorbate's atoms vibrate harmonically on a rigid slab, with imaginary modes and those under 50 cm⁻¹ raised to that, which understates the entropy of what is loosely bound.", "°C": [200, 300, 400], "backward": {"rev-vdW-DF2_zero_point_change_to_the_top_eV": -0.04, "rev-vdW-DF2_prefactor_over_the_top_at_300_°C_per_s": "1.1e+12", "log10_rate_constant_per_s": {"rev-vdW-DF2": [13.0, 13.1, 13.1], "r²SCAN+rVV10": [13.0, 13.1, 13.1], "optB88-vdW": [13.0, 13.1, 13.1], "RPBE": [10.2, 10.5, 10.8], "range": [2.8, 2.6, 2.3], "range_without_RPBE": [0.0, 0.0, 0.0]}}}, "in_rev-vdW-DF2": {"apart": {"NiCl2*": "Ni to 2 Ni and 3 Si; Cl to 1 Ni; Cl to 1 Si", "SiCl3*": "Si to 1 Si", "NiCl*": "Ni to 2 Ni and 3 Si; Cl to 1 Si", "SiCl4*": "no bond to the slab"}, "along_the_path": {"before": {"eV_against_the_top_on_the_structures_mesh": -0.49, "parting_Ni1–Cl2_Å": 2.23, "forming_Cl2–Si5_Å": 3.45, "bonded": "Ni to 2 Ni and 3 Si; Cl to 1 Ni; Cl to 1 Si; Si to 1 Si"}, "top": {"eV_against_the_top_on_the_structures_mesh": 0.0, "parting_Ni1–Cl2_Å": 2.42, "forming_Cl2–Si5_Å": 2.51, "bonded": "Ni to 2 Ni and 3 Si; Cl to 1 Ni; Cl to 1 Si (×2); Si to 1 Si"}, "after": {"eV_against_the_top_on_the_structures_mesh": -0.45, "parting_Ni1–Cl2_Å": 4.22, "forming_Cl2–Si5_Å": 2.08, "bonded": "Ni to 2 Ni and 3 Si; Cl to 1 Si (×2); Si to 1 Si"}}, "at_the_top": {"bonds_to_the_slab_Å": {"Ni1–Si(s)": [2.28, 2.29, 2.51], "Ni1–Ni(s)": [2.58, 2.59], "Cl2–Ni(s)": [2.42], "Cl3–Si(s)": [2.19], "Cl4–Si(s)": [2.3], "Si5–Si(s)": [2.36]}, "own_bonds_Å": {"Ni1–Cl2": 2.42, "Ni1–Cl3": 2.35, "Cl2–Si5": 2.51, "Cl4–Si5": 2.59, "Si5–Cl6": 2.06, "Si5–Cl7": 2.06}, "bader_charge_e": -1.59, "bader_charges_e": {"Ni1": 0.03, "Cl2": -0.54, "Cl3": -0.66, "Cl4": -0.67, "Si5": 1.66, "Cl6": -0.71, "Cl7": -0.71}, "work_function_eV": {"clean": 4.92, "with_it": 5.13}, "d_band_centre_of_the_bonded_atoms_when_clean_eV": -2.1, "largest_move_of_a_slab_atom_Å": 0.2, "wavenumbers_cm-1": "149i 30 62 65 80 82 104 120 132 137 152 157 163 181 200 203 237 253 287 523 555", "structure_Å": "Ni1 0.00 0.00 0.65; Cl2 -1.85 0.38 2.16; Cl3 1.68 -0.71 2.13; Cl4 -3.56 5.17 2.12; Si5 -2.77 2.71 2.29; Cl6 -4.24 2.23 3.64; Cl7 -1.06 3.37 3.24; Ni(s) 1.38 0.82 -1.38; Si(s) -0.63 1.76 -0.66; Si(s) -1.01 -1.82 -0.31; Ni(s) -2.46 0.14 -0.17; Si(s) 2.28 -0.83 0.03; Si(s) -2.98 5.63 -0.05; Si(s) -3.01 2.45 -0.04"}}, "notes": ["SiCl4* is taken as it lands from the gas, with no full bond from its Si to the slab. A form with one may be much lower, and may be the one in which it lands on another face.", "Past the top further bonds part, to give NiCl* + SiCl3* + Cl*, so the path doesn't end at the equation's products, and any backward rate follows only from detailed balance. ", "In rev-vdW-DF2, r²SCAN+rVV10, optB88-vdW the top lies below the reactants or the products, so the barrier is only the rise to the higher of those."], "notes_on_the_results": {"doubts": ["The minimum just before the top, with the reactants side by side, lies 0.11 eV below them apart, so the barrier from there is that much higher."]}, "run_times": ["a search for a fragment's poses with the learned potential PET-MAD (93 atoms): 832 s on 16 vCPUs (AMD EPYC).", "a search for a step's saddles with the learned potential PET-MAD (97 atoms): 1,867 s on 16 vCPUs (AMD EPYC).", "rev-vdW-DF2 search for a saddle and its ends in our DFT code, with the learned potential PET-MAD choosing the steps (97 atoms): 409 s on 16 vCPUs (AMD EPYC).", "rev-vdW-DF2 relaxation of a slab in our DFT code (90 atoms): 40 s on 16 vCPUs (AMD EPYC).", "rev-vdW-DF2 single point on a slab in our DFT code, with a search for lower electronic states, 3 runs (90 to 97 atoms): 27 to 370 s each on 16 vCPUs (AMD EPYC).", "r²SCAN+rVV10 single point on a slab in our DFT code, with a search for lower electronic states, 2 runs (90 to 97 atoms): 126 to 198 s each on 16 vCPUs (AMD EPYC).", "optB88-vdW single point on a slab in our DFT code, with a search for lower electronic states, 2 runs (90 to 97 atoms): 44 to 58 s each on 16 vCPUs (AMD EPYC).", "RPBE single point on a slab in our DFT code, with a search for lower electronic states, 2 runs (90 to 97 atoms): 29 to 59 s each on 16 vCPUs (AMD EPYC).", "searches for saddles and their ends with a learned potential, and not DFT (97 atoms): 26 s on one shared H100.", "rev-vdW-DF2 force constants of an adsorbate by finite differences in our DFT code, 2 runs (97 atoms): 301 to 442 s each on 16 vCPUs (AMD EPYC)."]}